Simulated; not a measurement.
{"formula": "Ba2ReH7", "space_group": "Fmm2", "property": "relaxed structure and formation energy", "method": {"name": "r²SCAN", "program": "dft", "known_error": "On compounds other than oxides and halides in our tests, it missed measured formation enthalpies by 0.06 eV per atom and volumes by 1.6% on average. Its competing phases and elements may have used any of our builds. Put on one zero, their energies agreed within 0.13 meV per atom in nine of ten, but about one magnetic run in fifty ended in another state."}, "notes": ["A learned potential took the relaxation's first steps, and DFT finished it. No distortion of lower symmetry was looked for, except any that an order of spins or orbitals brings, so the crystal may be unstable against one.", "The values with spin–orbit coupling rest on a further run, with no atom moved. All the others leave it out.", "The hull is built from a list of measured and predicted phases of these elements, in the same method. Most of those were relaxed by a learned potential and then loosely by DFT, which in a few left the potential's cell as it was.", "In our tests the cohesive energies of 22 transition metals missed by 0.4 eV per atom on average, and a compound carries its elements' errors in proportion.", "The formation energy leaves out zero-point energy, which matters with so much hydrogen.", "A label such as H1 counts that element's sites, in the structure's order.", "The formation energy is relative to bcc Ba, hcp Re and H₂ molecules.", "The gap in r²SCAN is typically 20 to 30% too narrow, by our tests.", "With spin–orbit coupling a gap in r²SCAN is usually too narrow, so it needn't be nearer the real one than the gap without."], "structure": {"cell": {"a": 8.201, "b": 8.696, "c": 8.097}, "sites": [["Ba", "8b", 0.25, 0.25, 0], ["Re", "4a", 0, 0, 0.2461], ["H", "4a", 0, 0, 0.4663], ["H", "8c", 0, 0.2058, 0.2469], ["H", "8d", 0.1096, 0, 0.0698], ["H", "8d", 0.2085, 0, 0.2945]], "relaxed_in": "r²SCAN", "before_relaxation": {"source": "a guess, made by putting other elements into another crystal's structure, and relaxing or resizing it with learned potentials", "space_group": "Cm", "cell": {"a": 7.993, "b": 8.701, "c": 5.672, "beta": 134.75}, "sites": [["Ba", "4b", 0, 0.2494, 0], ["Re", "2a", 0.0043, 0, 0.5011], ["H", "2a", 0.0789, 0, 0.2868], ["H", "2a", 0.1614, 0, 0.9206], ["H", "2a", 0.2951, 0, 0.736], ["H", "2a", 0.7445, 0, 0.0754], ["H", "2a", 0.7792, 0, 0.4958], ["H", "4b", 0.0027, 0.2049, 0.4999]]}}, "values": {"formation_energy_eV_per_atom": -0.506, "energy_above_hull_meV_per_atom": 0, "cohesive_energy_eV_per_atom": 3.3, "band_gap_eV": 1.72, "gap_is_direct": false, "least_direct_gap_eV": 1.93, "density_g_per_cm3": 5.38, "volume_Å3_per_atom": 14.44, "magnetic_order": "none", "formation_energy_with_spin_orbit_eV_per_atom": -0.499, "band_gap_with_spin_orbit_eV": 1.6, "least_direct_gap_with_spin_orbit_eV": 1.89, "dimensions_of_bonding": 3, "is_polar": true, "nearest_neighbours_Å": {"Re–H": 1.69, "Ba–H": 2.52}, "neighbours": {"Ba": "10 H at 2.52 to 3.00 Å", "Re": "7 H at 1.69 to 1.79 Å [ReH₇ pentagonal bipyramid]", "H1": "1 Re at 1.78 Å and 4 Ba at 3.00 Å", "H2": "1 Re at 1.79 Å and 4 Ba (2 at 2.89 and 2 at 2.92 Å)", "H3": "1 Re at 1.69 Å and 2 Ba at 2.52 Å", "H4": "1 Re at 1.75 Å and 2 Ba at 2.76 Å"}, "shortest_distances_of_other_pairs_Å": {"Ba–Re": 3.59}, "lowest_mixture_of_other_formulas": [{"formula": "BaH2", "space_group": "Pnma", "share_of_atoms": 0.471, "formation_energy_eV_per_atom": -0.637, "structure_is_from": "the Materials Project"}, {"formula": "BaReH9", "space_group": "P6_3/mmc", "share_of_atoms": 0.471, "formation_energy_eV_per_atom": -0.348, "structure_is_from": "the Materials Project"}, {"formula": "Re", "share_of_atoms": 0.057}], "energy_above_that_mixture_meV_per_atom": -41}, "notes_on_the_results": {"notes": ["The crystal's relaxation began in space group Cm with 10 atoms in the primitive cell, and ended within 0.03 Å of the higher symmetry of space group Fmm2.", "Through its 10 H, Ba shares faces with 4 Ba and 2 Re, edges with 2 Ba and 2 Re, and corners with 6 Ba. Through its 7 H, Re shares faces with 4 Ba, and edges with 4 Ba.", "Another structure of this formula, one built by analogy with a form of Ba₂ReO₆H, in space group Cm, is level with the crystal, and has nearly the same volume.", "No moments survive from a start with parallel spins.", "The band gap is indirect, from Γ to the zone-boundary point k = (1, 0, 0). The least direct gap lies at a point near k = (0.86, 0, 0). Here k is in the reciprocal axes of the conventional cell."]}, "run_times": {"relaxation_and_ground_state": ["The learned potential PET-MAD, first guess at the structure, which DFT may not use (10 atoms): 14 s on 4 vCPUs (AMD EPYC).", "r²SCAN single point, 2 runs (10 atoms): 5 s (48 k-points) and 10 s (4×4×4 k-mesh, spin-polarised) on 4 vCPUs (AMD EPYC).", "r²SCAN relaxation (10 atoms, 4×4×4 k-mesh, 9 steps): 16 s on 4 vCPUs (AMD EPYC).", "r²SCAN relaxation (10 atoms, 315 k-points, 2 steps): 13 s on 16 vCPUs (Intel Xeon).", "r²SCAN single point with band energies, 2 runs (10 atoms, 4×4×4 k-mesh): 8 s (bands at 41 k-points) and 27 s (bands at 135 k-points) on 4 vCPUs (AMD EPYC).", "r²SCAN+SOC single point with band energies, 2 runs (10 atoms, 48 k-points): 7 s (bands at 12 k-points) and 14 s (with a search for the band edges over many further k-points) on 16 vCPUs.", "Together these used 14 vCPU-minutes."]}}